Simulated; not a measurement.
{"formula": "Li4Y3SbS8", "space_group": "R-3m", "property": "Bader charges", "method": {"name": "r²SCAN, with Bader's analysis of the density", "program": "our DFT code", "known_error": "In our tests on over 100 crystals, our DFT code's and VASP's mean charges of an element differed by 0.01 e in the median, and by about 0.3 e at most, in perchlorates, where our DFT code's match a calculation with all the electrons."}, "notes": ["Sites are numbered by element in the order of the structure's list, and are given only where an element's atoms differ by 0.05 e or more.", "A Bader charge is not an oxidation state: in a salt it's usually smaller, and in an alloy it also counts how the atoms share the space.", "Our own script averages the atoms' charges, and gives any maximum of the density on a bond between two like atoms of a non-metal or metalloid to those atoms.", "The values leave out spin–orbit coupling.", "The remaining notes are on the crystal's structure and ground state.", "The gap in r²SCAN is typically 20 to 30% too narrow, by our tests."], "structure": {"cell": {"a": 7.823, "c": 18.525}, "sites": [["Li", "3a", 0, 0, 0], ["Li", "9e", 0.5, 0, 0], ["Y", "9d", 0.5, 0, 0.5], ["Sb", "3b", 0, 0, 0.5], ["S", "6c", 0, 0, 0.2498], ["S", "18h", 0.1666, 0.8334, 0.0832]], "relaxed_in": "r²SCAN", "starting_structure": "a calculated one from the Alexandria database"}, "values": {"mean_charges_e": {"Li": 0.91, "Y": 2.02, "Sb": 1.32, "S": -1.38}, "charges_of_unlike_sites_e": {"S1": -1.47, "S2": -1.35}, "mean_basin_volumes_Å3": {"Li": 4.0, "Y": 14.2, "Sb": 19.2, "S": 31.2}}, "ground_state": {"method": "r²SCAN", "program": "our DFT code", "energy_above_hull_meV_per_atom": 14, "magnetic_order": "none"}, "run_times": {"this_property": ["Our DFT code, r²SCAN single point with Bader charges (16 atoms, 5×5×5 k-mesh): 38 s on 4 vCPUs (Intel Xeon)."]}}